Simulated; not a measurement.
{"formula": "AgHgI", "space_group": "Pm", "property": "relaxed structure and formation energy", "method": {"name": "r²SCAN+rVV10", "program": "our DFT code"}, "notes": ["The values with spin–orbit coupling rest on a further run, with no atom moved. All the others leave it out. In our tests on six compounds, our DFT code and VASP differed by 0.01 eV per atom on average in the coupling's effect on the formation energy.", "The hull is built from a list of measured and predicted phases of these elements, in the same method. Most of those were relaxed by a learned potential and then loosely by DFT, which in a few left the potential's cell as it was.", "In our tests the cohesive energies of 22 transition metals missed by 0.4 eV per atom on average, and a compound carries its elements' errors in proportion.", "A label such as Ag1 counts that element's sites, in the structure's order.", "The formation energy is relative to fcc Ag, solid Hg and solid I₂.", "r²SCAN+rVV10 puts Cu's and Ag's filled d levels too high, so such a compound's gap is typically 1 to 2 eV too narrow, and can close.", "With spin–orbit coupling a gap in r²SCAN+rVV10 is usually too narrow, so it needn't be nearer the real one than the gap without."], "caution": "Some of these results are doubtful; see the notes after them.", "structure": {"cell": {"a": 6.247, "b": 4.18, "c": 7.252, "beta": 109.03}, "sites": [["Ag", "1a", 0, 0, 0], ["Ag", "1b", -0.3265, 0.5, 0.4244], ["Hg", "1a", 0.4801, 0, 0.616], ["Hg", "1b", 0.1795, 0.5, 0.2976], ["I", "1a", 0.6271, 0, 0.1355], ["I", "1b", 0.0633, 0.5, 0.7517]], "relaxed_in": "r²SCAN+rVV10", "before_relaxation": {"source": "a calculated one from the Alexandria database", "space_group": "Pm", "cell": {"a": 6.586, "b": 4.634, "c": 7.58, "beta": 106.35}, "sites": [["Ag", "1a", 0, 0, 0], ["Ag", "1b", 0.0273, 0.5, 0.5114], ["Hg", "1a", 0.5896, 0, 0.7355], ["Hg", "1b", 0.4305, 0.5, 0.4196], ["I", "1a", 0.8526, 0, 0.313], ["I", "1b", 0.184, 0.5, 0.8951]]}}, "values": {"formation_energy_eV_per_atom": -0.132, "energy_above_hull_meV_per_atom": 65, "cohesive_energy_eV_per_atom": 1.92, "band_gap_eV": 0.79, "gap_is_direct": false, "least_direct_gap_eV": 0.9, "density_g_per_cm3": 8.08, "volume_Å3_per_atom": 29.84, "magnetic_order": "none", "formation_energy_with_spin_orbit_eV_per_atom": -0.109, "band_gap_with_spin_orbit_eV": 0.65, "least_direct_gap_with_spin_orbit_eV": 0.74, "dimensions_of_bonding": 3, "is_polar": true, "nearest_neighbours_Å": {"Ag–I": 2.79, "Ag–Hg": 2.92}, "neighbours": {"Ag1": "4 I (1 at 2.81, 2 at 2.87 and 1 at 3.72 Å) and 3 Hg (2 at 2.95 and 1 at 3.52 Å) [AgI₄, with angles of 79, 94, 121 and 146°]", "Ag2": "3 I (1 at 2.79 and 2 at 2.91 Å) and 4 Hg (1 at 2.92, 2 at 2.97 and 1 at 3.57 Å)", "Hg1": "3 Ag (2 at 2.97 and 1 at 3.52 Å), 2 Hg at 3.22 Å and 1 I at 3.58 Å [2 more I at 3.71 Å]", "Hg2": "4 Ag (1 at 2.92, 2 at 2.95 and 1 at 3.57 Å), 2 Hg at 3.22 Å and 1 I at 3.60 Å [3 more I at 3.78 to 3.87 Å]", "I1": "4 Ag (1 at 2.81, 2 at 2.91 and 1 at 3.72 Å) and 1 Hg at 3.58 Å [IAg₃ trigonal pyramid]", "I2": "3 Ag (1 at 2.79 and 2 at 2.87 Å) and 1 Hg at 3.60 Å [IAg₃ trigonal pyramid]"}, "lowest_mixture_of_other_formulas": [{"formula": "HgI", "space_group": "I4/mmm", "share_of_atoms": 0.667, "formation_energy_eV_per_atom": -0.295, "structure_is_from": "the Materials Project"}, {"formula": "Ag", "share_of_atoms": 0.333}], "energy_above_that_mixture_meV_per_atom": 65}, "notes_on_the_results": {"notes": ["DFT reaches this structure both by itself and after a learned potential has taken the relaxation's first steps. No distortion of lower symmetry was looked for, except any that an order of spins or orbitals brings, so the crystal may be unstable against one.", "The crystal's relaxation moved far from the starting structure.", "Through its 4 I, Ag1 shares corners with 10 Ag (Ag–I–Ag 92 to 146°). Through its 3 I, Ag2 shares corners with 8 Ag (Ag–I–Ag 92 to 111°). That count leaves out Hg.", "Another structure of this formula, one from Alexandria in space group Pm too, lies 5 meV per atom above the crystal, which counts as a tie, and its volume is about 3% larger.", "No lower state came from starting with parallel or opposed spins.", "The band gap is indirect, from a point near k = (0.55, 0.04, −0.37) to a point near k = (0, 0.37, 0.49). The least direct gap lies at a point near k = (0, 0.36, 0.5). Here k is in the reciprocal axes of the conventional cell."], "on_the_method": {"known_error": "On compounds with a large volume per atom in our tests, it missed measured formation enthalpies by 0.06 eV per atom and volumes by 1.7% on average. Its competing phases and elements may have used any of our builds. Put on one zero, their energies agreed within 0.13 meV per atom in nine of ten, but about one magnetic run in fifty ended in another state."}}, "run_times": {"relaxation_and_ground_state": ["The learned potential PET-MAD, first guess at the structure, which DFT may not use (6 atoms): 18 s on 4 vCPUs (Intel Xeon).", "Our DFT code, r²SCAN+rVV10 single point, 6 runs (6 atoms): from 6 s (36 k-points, light settings) to 29 s (240 k-points) on 4 vCPUs (Intel Xeon), summing to 94 s.", "Our DFT code, r²SCAN+rVV10 relaxation, 5 runs (6 atoms): from 10 s (48 k-points, 2 steps) to 56 s (48 k-points, 17 steps) on 4 vCPUs (Intel Xeon), summing to 2.1 min.", "Our DFT code, r²SCAN+rVV10 single point with band energies (6 atoms, 120 k-points, bands at 218 k-points): 12 s on 16 vCPUs (Intel Xeon).", "Our DFT code, r²SCAN+rVV10 single point with band energies, 2 runs (6 atoms, 120 k-points): 26 s (bands at 60 k-points) and 29 s (bands at 65 k-points) on 4 vCPUs (Intel Xeon).", "Our DFT code, r²SCAN+rVV10+SOC single point with band energies, 2 runs (6 atoms, 72 k-points): 17 s (bands at 17 k-points) and 18 s (with a search for the band edges over many further k-points) on 16 vCPUs (Intel Xeon).", "Together these used 32 vCPU-minutes."]}}